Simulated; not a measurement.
{"formula": "Ni7Pt3", "space_group": "Pmm2", "property": "relaxed structure and formation energy", "method": {"name": "r²SCAN", "program": "dft", "known_error": "On magnetic metals in our tests, it missed measured formation enthalpies by 0.08 eV per atom and volumes by 2% on average. Its competing phases and elements may have used any of our builds. Put on one zero, their energies agreed within 0.13 meV per atom in nine of ten, but about one magnetic run in fifty ended in another state."}, "notes": ["A learned potential took the relaxation's first steps, and DFT finished it. No distortion of lower symmetry was looked for, except any that an order of spins or orbitals brings, so the crystal may be unstable against one.", "The values with spin–orbit coupling rest on a further run, with no atom moved and the spins started along c. All the others leave it out.", "The hull is built from a list of measured and predicted phases of these elements, in the same method. Most of those were relaxed by a learned potential and then loosely by DFT, which in a few left the potential's cell as it was.", "In our tests the cohesive energies of 22 transition metals missed by 0.4 eV per atom on average, and a compound carries its elements' errors in proportion.", "The states at the Fermi level are averaged over about 0.1 eV.", "A label such as Ni1 counts that element's sites, in the structure's order.", "The formation energy is relative to ferromagnetic fcc Ni and fcc Pt.", "r²SCAN can give a metal moments that are too large, or that the real one lacks, and can choose the wrong order."], "values": {"formation_energy_eV_per_atom": -0.028, "energy_above_hull_meV_per_atom": 70, "cohesive_energy_eV_per_atom": 4.99, "band_gap_eV": 0.0, "states_at_fermi_level_per_eV_per_atom": 1.07, "unenhanced_sommerfeld_coefficient_mJ_per_K2_per_mol_of_atoms": 2.52, "density_g_per_cm3": 13.58, "volume_Å3_per_atom": 12.18, "magnetic_order": "ferromagnetic", "kind_of_order_is_decided_in_this_method": true, "net_moment_μB_per_formula_unit": 6.61, "formation_energy_with_spin_orbit_eV_per_atom": -0.024, "band_gap_with_spin_orbit_eV": 0.0, "states_at_fermi_level_with_spin_orbit_per_eV_per_atom": 1.09, "dimensions_of_bonding": 3, "is_polar": true, "nearest_neighbours_Å": {"Ni–Ni": 2.39, "Ni–Pt": 2.57}, "neighbours": {"Ni1 and Ni6": "11 Ni at 2.39 to 2.63 Å and 1 Pt at 2.57 Å [cuboctahedron]", "Ni2 and Ni5": "12 Ni at 2.39 to 2.63 Å [cuboctahedron]", "Ni3": "8 Ni at 2.42 to 2.79 Å and 4 Pt at 2.58 Å [cuboctahedron]", "Ni4": "9 Pt (4 at 2.59, 4 at 2.60 and 1 at 3.09 Å) and 3 Ni (2 at 2.63 and 1 at 2.79 Å)", "Ni7": "7 Ni (1 at 2.43, 4 at 2.50 and 2 at 2.63 Å) and 5 Pt (4 at 2.57 and 1 at 3.05 Å)", "Pt1": "6 Ni (5 at 2.57 and 1 at 3.09 Å) and 6 Pt (2 at 2.63 and 4 at 2.77 Å)", "Pt2": "9 Ni (1 at 2.57, 4 at 2.58 and 4 at 2.60 Å) and 3 Pt (2 at 2.63 and 1 at 2.80 Å) [cuboctahedron]", "Pt3": "5 Ni (4 at 2.59 and 1 at 3.05 Å) and 7 Pt (2 at 2.63, 4 at 2.77 and 1 at 2.80 Å)"}, "lowest_mixture_of_other_formulas": [{"formula": "Ni3Pt", "space_group": "Pm-3m", "share_of_atoms": 0.8, "formation_energy_eV_per_atom": -0.09, "structure_is_from": "the Materials Project"}, {"formula": "NiPt", "space_group": "P4/mmm", "share_of_atoms": 0.2, "formation_energy_eV_per_atom": -0.132, "structure_is_from": "the Materials Project"}], "energy_above_that_mixture_meV_per_atom": 70}, "measured": ["Measured on Pt0.3Ni0.7 (alloy, Fm-3m): formation enthalpy -7.811 kJ/mol (298 K, solid solution, from solid Pt and Ni).", "Measured on Pt0.3Ni0.7 (alloy, Fm-3m): formation enthalpy -7.811 kJ/mol, or -0.08096 eV/atom (298 K, solid solution, from solid Pt and Ni)."], "structure": {"cell": {"a": 2.631, "b": 3.492, "c": 13.256}, "sites": [["Ni", "1a", 0, 0, 0], ["Ni", "1a", 0, 0, 0.1804], ["Ni", "1a", 0, 0, 0.3628], ["Ni", "1a", 0, 0, 0.5729], ["Ni", "1d", 0.5, 0.5, 0.0915], ["Ni", "1d", 0.5, 0.5, 0.2729], ["Ni", "1d", 0.5, 0.5, 0.9085], ["Pt", "1a", 0, 0, 0.806], ["Pt", "1d", 0.5, 0.5, 0.4666], ["Pt", "1d", 0.5, 0.5, 0.6781]], "relaxed_in": "r²SCAN", "before_relaxation": {"source": "a calculated one from the Alexandria database", "space_group": "Pmm2", "cell": {"a": 2.647, "b": 3.558, "c": 13.304}, "sites": [["Ni", "1a", 0, 0, 0], ["Ni", "1a", 0, 0, 0.1824], ["Ni", "1a", 0, 0, 0.3658], ["Ni", "1a", 0, 0, 0.5742], ["Ni", "1d", 0.5, 0.5, 0.0913], ["Ni", "1d", 0.5, 0.5, 0.274], ["Ni", "1d", 0.5, 0.5, 0.9074], ["Pt", "1a", 0, 0, 0.805], ["Pt", "1d", 0.5, 0.5, 0.4687], ["Pt", "1d", 0.5, 0.5, 0.6797]]}}, "notes_on_the_results": {"notes": ["Another structure of this formula, one from Alexandria in space group C2/m, lies 65 meV per atom below the crystal. That structure has a formation energy of −0.093 eV per atom and 12.1 Å³ per atom, and is listed with 10 atoms in its primitive cell. On its own mesh of k-points, that structure's gap is zero in r²SCAN."]}, "run_times": {"relaxation_and_ground_state": ["The learned potential PET-OMat, first guess at the structure, which DFT may not use (10 atoms): 7 s on 4 vCPUs (AMD EPYC).", "r²SCAN single point, 57 runs: from 18 s (10 atoms, 352 k-points, light settings) to 5.5 min (20 atoms, 176 k-points, spin-polarised, light settings) on 4 vCPUs, summing to 98 min.", "r²SCAN single point (10 atoms, 720 k-points, spin-polarised): 44 s on 16 vCPUs (AMD EPYC).", "r²SCAN relaxation (10 atoms, 308 k-points, spin-polarised, 5 steps): 1.9 min on 4 vCPUs (Intel Xeon Platinum 8488C).", "r²SCAN relaxation (20 atoms, 352 k-points, spin-polarised, 4 steps): 1.9 min on 16 vCPUs (Intel Xeon 6975P-C).", "r²SCAN single point with band energies (10 atoms, 704 k-points, bands at 320 k-points, spin-polarised): 71 s on 16 vCPUs (AMD EPYC).", "r²SCAN single point with density of states (10 atoms, 168 k-points, 1,344-point k-mesh for the density of states, spin-polarised): 33 s on 16 vCPUs (AMD EPYC).", "r²SCAN+SOC single point with density of states (10 atoms, 168 k-points, 1,344-point k-mesh for the density of states): 90 s on 16 vCPUs (Intel Xeon).", "Together these used 8.2 vCPU-hours."]}}